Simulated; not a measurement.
{"formula": "C6H16GaNO", "space_group": "P2_1", "property": "spin–orbit splittings at the band edges", "method": {"name": "r²SCAN with spin–orbit coupling", "program": "dft", "known_error": "In our tests on 11 semiconductors with no atom heavier than tellurium, r²SCAN's split-off energies were typically 5% under the measured ones (in Carrier and Wei, arXiv:cond-mat/0403409), while its gaps are usually too narrow, and its spin splittings have had only one test against measurement (Sakano et al., arXiv:1205.3005)."}, "notes": ["The bands, and so the gap, were made self-consistent with spin–orbit coupling, with no atom moved.", "Coordinates of k are in the reciprocal axes of the conventional cell.", "The remaining notes are on the crystal's structure and ground state.", "In a crystal of molecules, the gap in r²SCAN+rVV10 was typically 35 to 45% narrower than by G₀W₀ in our tests."], "structure": {"cell": {"a": 7.408, "b": 7.026, "c": 8.328, "beta": 104.79}, "sites": [["N", "2a", 0.1485, 0.0024, 0.1827], ["H", "2a", 0.0312, 0.1636, 0.3438], ["H", "2a", 0.0408, 0.0314, 0.0776], ["H", "2a", 0.1717, 0.2976, 0.2398], ["H", "2a", 0.2026, 0.1055, 0.6659], ["H", "2a", 0.1985, 0.3538, 0.6347], ["H", "2a", 0.1793, 0.8722, 0.8886], ["H", "2a", 0.2589, 0.26, 0.8382], ["H", "2a", 0.2712, 0.7255, 0.5936], ["H", "2a", 0.2774, 0.1414, 0.4061], ["H", "2a", 0.2991, 0.5406, 0.9491], ["H", "2a", 0.348, 0.1323, 0.0785], ["H", "2a", 0.4256, 0.8021, 0.4772], ["H", "2a", 0.4163, 0.6102, 0.1533], ["H", "2a", 0.3615, 0.5606, 0.4742], ["H", "2a", 0.4242, 0.8547, 0.9368], ["H", "2a", 0.4381, 0.9586, 0.2307], ["Ga", "2a", 0.0966, 0.747, 0.2806], ["C", "2a", 0.1671, 0.2412, 0.7141], ["C", "2a", 0.1579, 0.1613, 0.2997], ["C", "2a", 0.2923, 0.6388, 0.0502], ["C", "2a", 0.3093, 0.706, 0.4762], ["C", "2a", 0.3035, 0.8421, 0.9892], ["C", "2a", 0.3208, 0.9915, 0.1242], ["O", "2a", 0.1266, 0.6026, 0.0987]], "relaxed_in": "r²SCAN+rVV10", "starting_structure": "a measured one from the Crystallography Open Database"}, "values": {"r²SCAN_gap_without_the_coupling_eV": 5.1, "r²SCAN_gap_with_the_coupling_eV": 5.1, "valence_top_at": "near k = (0.5, 0.44, −0.02)", "conduction_bottom_at": "Γ", "valence_spin_splitting_meV": 1, "conduction_spin_splitting_meV": 0, "conduction_spin_splitting_coefficient_α_eV_Å": "under 0.05"}, "ground_state": {"method": "r²SCAN+rVV10", "program": "dft", "energy_above_hull_meV_per_atom": 124, "magnetic_order": "none"}, "notes_on_the_results": {"notes": ["Without the coupling, neither edge is a threefold level that lies clear of the other bands, so no split-off energy is given.", "Spins at the valence edge: the band's two branches lie within 1 meV of each other. The edge lies 0.058 Å⁻¹ from the zone-boundary point k = (0.5, 0.5, 0), where time reversal makes them meet, and 4.6 meV higher than the band there. That is more than the splitting, so the edge has been moved by something else, and no linear coefficient describes it.", "Spins at the conduction edge: the band's two branches lie within 1 meV of each other. Near Γ they have no splitting that is linear in k, or one with a coefficient under 0.05 eV Å.", "The remaining notes are on the crystal's structure and ground state.", "Its volume ends 7% smaller than in the measured structure from which it began. The calculation leaves out thermal and zero-point expansion."]}, "run_times": {"this_property": ["r²SCAN single point, 2 runs (50 atoms): 8 s (24 k-points) and 22 s (96 k-points) on 16 vCPUs (Intel Xeon).", "r²SCAN single point with band energies, 3 runs (50 atoms, 24 k-points): from 4 s (bands at 9 k-points) to 13 s (bands at 25 k-points) on 16 vCPUs, summing to 28 s.", "r²SCAN+SOC single point with band energies (50 atoms, 24 k-points, with a search for the band edges over many further k-points): 3.4 min on 16 vCPUs (Intel Xeon).", "Together these used 70 vCPU-minutes."]}}